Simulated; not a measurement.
{"series": "Crystals in Im-3m with 6+8 Sn and 6 X in the primitive cell: Hall coefficients", "what_changes": "the element X, and at times its site or the structure's type", "about": "These values are gathered from the members' own records, and the series may have further members that aren't given here. A pair of members is compared in the methods that have both. The methods disagree on it if two put it in opposite orders, each by more than any stated margin, and it's otherwise too close to tell if one is within that margin. Signs are counted likewise. A percentage is null where the mean size is within the margin. Agreement between methods doesn't show that they're right.", "quantities": [{"quantity": "the mean weak-field Hall coefficient at 295 K, for equal mean free paths, in 1e-10 m³/C", "methods_and_checks": ["Plane-wave PAW DFT, on perfect crystals at zero pressure, some of which may really be disordered, or stable only at another pressure or temperature. The main method is r²SCAN. Every method takes the main one's 0 K lattice. The transport is semiclassical, and the scattering isn't calculated: all states are assumed to have equal paths. The mean is a third of the Hall tensor's trace, and is negative for electrons. Our Hall coefficients missed their lab check, which was fixed beforehand for equal paths. In 15 nonmagnetic compounds at room temperature, two of them silicides and none an aluminide, the main method's differed from the measured ones by a median 59%, with one sign wrong, and 5 of 14 elements' signs were wrong too. For equal times the compounds' differed by 57%, with no sign wrong. With the phonons' own scattering they differed by 39%, with no sign wrong, in the 14 that gave a value. Most of the measurements are of films or were read off figures, and three doubtful ones were left out. Other studies of three of our worst misses, which we looked for only afterwards, differ from those used by up to tenfold and lie nearer to ours, so these figures may overstate our errors up to twofold."], "members": [{"member": "Ru3Sn7 (Im-3m)", "note": "In HSE06 the program warned of a possible lower state, with a gap or unpaired spins, though true metals can get that warning too. None was searched for.", "r²SCAN": 10.2, "PBEsol": 11.5, "LAK": 7.22, "HSE06": 9.22, "r²SCAN with spin–orbit coupling": 10.9}, {"member": "Os3Sn7 (Im-3m)", "note": "In HSE06 the program warned of a possible lower state, with a gap or unpaired spins, though true metals can get that warning too. None was searched for.", "r²SCAN": 10.7, "PBEsol": 11.0, "LAK": 10.2, "HSE06": 8.65, "r²SCAN with spin–orbit coupling": 21.0}, {"member": "Ir3Sn7 (Im-3m)", "note": "In LAK and HSE06 its Fermi surface is small, so a slight shift of its bands or slight doping could change these values greatly.", "r²SCAN": 171.0, "PBEsol": 69.8, "LAK": 629.0, "HSE06": 423.0, "r²SCAN with spin–orbit coupling": 85.4}], "agreement": {"margin": 0.05, "all methods": {"on_each_member's_sign": {"agree": 3, "disagree": 0}, "on_each_pair's_order": {"agree": 2, "disagree": 1}}, "PBEsol against r²SCAN": {"on_each_member's_sign": {"agree": 3, "disagree": 0}, "on_each_pair's_order": {"agree": 2, "disagree": 1}, "mean_difference": -33.2, "mean_absolute_difference_as_percent_of_the_mean_size": 53.6, "mean_absolute_difference_in_changes_between_members_as_percent_of_their_mean_size": 63.7}, "LAK against r²SCAN": {"on_each_member's_sign": {"agree": 3, "disagree": 0}, "on_each_pair's_order": {"agree": 3, "disagree": 0}, "mean_difference": 152.0, "mean_absolute_difference_as_percent_of_the_mean_size": 240.5, "mean_absolute_difference_in_changes_between_members_as_percent_of_their_mean_size": 286.7}, "HSE06 against r²SCAN": {"on_each_member's_sign": {"agree": 3, "disagree": 0}, "on_each_pair's_order": {"agree": 2, "disagree": 1}, "mean_difference": 83.0, "mean_absolute_difference_as_percent_of_the_mean_size": 132.9, "mean_absolute_difference_in_changes_between_members_as_percent_of_their_mean_size": 158.0}, "r²SCAN with spin–orbit coupling against r²SCAN": {"on_each_member's_sign": {"agree": 3, "disagree": 0}, "on_each_pair's_order": {"agree": 3, "disagree": 0}, "mean_difference": -24.9, "mean_absolute_difference_as_percent_of_the_mean_size": 50.3, "mean_absolute_difference_in_changes_between_members_as_percent_of_their_mean_size": 59.6}}}, {"quantity": "the mean weak-field Hall coefficient at 295 K, for equal relaxation times, in 1e-10 m³/C", "methods_and_checks": ["Plane-wave PAW DFT, on perfect crystals at zero pressure, some of which may really be disordered, or stable only at another pressure or temperature. The main method is r²SCAN. Every method takes the main one's 0 K lattice. The transport is semiclassical, and the scattering isn't calculated: all states are assumed to have equal times. The mean is a third of the Hall tensor's trace, and is negative for electrons. Our Hall coefficients missed their lab check, which was fixed beforehand for equal paths. In 15 nonmagnetic compounds at room temperature, two of them silicides and none an aluminide, the main method's differed from the measured ones by a median 59%, with one sign wrong, and 5 of 14 elements' signs were wrong too. For equal times the compounds' differed by 57%, with no sign wrong. With the phonons' own scattering they differed by 39%, with no sign wrong, in the 14 that gave a value. Most of the measurements are of films or were read off figures, and three doubtful ones were left out. Other studies of three of our worst misses, which we looked for only afterwards, differ from those used by up to tenfold and lie nearer to ours, so these figures may overstate our errors up to twofold."], "members": [{"member": "Ru3Sn7 (Im-3m)", "note": "In HSE06 the program warned of a possible lower state, with a gap or unpaired spins, though true metals can get that warning too. None was searched for.", "r²SCAN": 9.22, "PBEsol": 9.99, "LAK": 7.22, "HSE06": 8.8, "r²SCAN with spin–orbit coupling": 10.7}, {"member": "Os3Sn7 (Im-3m)", "note": "In HSE06 the program warned of a possible lower state, with a gap or unpaired spins, though true metals can get that warning too. None was searched for.", "r²SCAN": 9.4, "PBEsol": 10.1, "LAK": 10.3, "HSE06": 8.0, "r²SCAN with spin–orbit coupling": 30.3}, {"member": "Ir3Sn7 (Im-3m)", "note": "In LAK and HSE06 its Fermi surface is small, so a slight shift of its bands or slight doping could change these values greatly.", "r²SCAN": 161.0, "PBEsol": 80.4, "LAK": 479.0, "HSE06": 441.0, "r²SCAN with spin–orbit coupling": 52.1}], "agreement": {"margin": 0.05, "all methods": {"on_each_member's_sign": {"agree": 3, "disagree": 0}, "on_each_pair's_order": {"agree": 2, "disagree": 1}}, "PBEsol against r²SCAN": {"on_each_member's_sign": {"agree": 3, "disagree": 0}, "on_each_pair's_order": {"agree": 3, "disagree": 0}, "mean_difference": -26.4, "mean_absolute_difference_as_percent_of_the_mean_size": 45.7, "mean_absolute_difference_in_changes_between_members_as_percent_of_their_mean_size": 53.6}, "LAK against r²SCAN": {"on_each_member's_sign": {"agree": 3, "disagree": 0}, "on_each_pair's_order": {"agree": 3, "disagree": 0}, "mean_difference": 106.0, "mean_absolute_difference_as_percent_of_the_mean_size": 178.7, "mean_absolute_difference_in_changes_between_members_as_percent_of_their_mean_size": 210.8}, "HSE06 against r²SCAN": {"on_each_member's_sign": {"agree": 3, "disagree": 0}, "on_each_pair's_order": {"agree": 2, "disagree": 1}, "mean_difference": 92.7, "mean_absolute_difference_as_percent_of_the_mean_size": 156.9, "mean_absolute_difference_in_changes_between_members_as_percent_of_their_mean_size": 185.4}, "r²SCAN with spin–orbit coupling against r²SCAN": {"on_each_member's_sign": {"agree": 3, "disagree": 0}, "on_each_pair's_order": {"agree": 3, "disagree": 0}, "mean_difference": -28.8, "mean_absolute_difference_as_percent_of_the_mean_size": 73.1, "mean_absolute_difference_in_changes_between_members_as_percent_of_their_mean_size": 85.5}}}, {"quantity": "the transverse magnetoresistance at 295 K, in 10 T and for a path of 10 nm, in %", "methods_and_checks": ["Plane-wave PAW DFT, on perfect crystals at zero pressure, some of which may really be disordered, or stable only at another pressure or temperature. The main method is r²SCAN. Every method takes the main one's 0 K lattice. The transport is semiclassical, and the scattering isn't calculated: all states are assumed to have equal paths. It's a mean over three axes at right angles, and has no lab check."], "members": [{"member": "Ru3Sn7 (Im-3m)", "note": "In HSE06 the program warned of a possible lower state, with a gap or unpaired spins, though true metals can get that warning too. None was searched for.", "r²SCAN": 5.1, "PBEsol": 5.4, "LAK": 4.5, "HSE06": 4.7, "r²SCAN with spin–orbit coupling": 4.2}, {"member": "Os3Sn7 (Im-3m)", "note": "In HSE06 the program warned of a possible lower state, with a gap or unpaired spins, though true metals can get that warning too. None was searched for.", "r²SCAN": 5.5, "PBEsol": 6.0, "LAK": 5.3, "HSE06": 4.6, "r²SCAN with spin–orbit coupling": 4.9}, {"member": "Ir3Sn7 (Im-3m)", "note": "In LAK and HSE06 its Fermi surface is small, so a slight shift of its bands or slight doping could change these values greatly.", "r²SCAN": 3.8, "PBEsol": 4.6, "LAK": 6.3, "HSE06": 5.6, "r²SCAN with spin–orbit coupling": 2.6}], "agreement": {"margin": 0.01, "all methods": {"on_each_member's_sign": {"agree": 3, "disagree": 0}, "on_each_pair's_order": {"agree": 0, "disagree": 3}}, "PBEsol against r²SCAN": {"on_each_member's_sign": {"agree": 3, "disagree": 0}, "on_each_pair's_order": {"agree": 3, "disagree": 0}, "mean_difference": 0.533, "mean_absolute_difference_as_percent_of_the_mean_size": 11.1, "mean_absolute_difference_in_changes_between_members_as_percent_of_their_mean_size": 29.4}, "LAK against r²SCAN": {"on_each_member's_sign": {"agree": 3, "disagree": 0}, "on_each_pair's_order": {"agree": 1, "disagree": 2}, "mean_difference": 0.567, "mean_absolute_difference_as_percent_of_the_mean_size": 22.9, "mean_absolute_difference_in_changes_between_members_as_percent_of_their_mean_size": 182.4}, "HSE06 against r²SCAN": {"on_each_member's_sign": {"agree": 3, "disagree": 0}, "on_each_pair's_order": {"agree": 0, "disagree": 3}, "mean_difference": 0.167, "mean_absolute_difference_as_percent_of_the_mean_size": 21.5, "mean_absolute_difference_in_changes_between_members_as_percent_of_their_mean_size": 158.8}, "r²SCAN with spin–orbit coupling against r²SCAN": {"on_each_member's_sign": {"agree": 3, "disagree": 0}, "on_each_pair's_order": {"agree": 3, "disagree": 0}, "mean_difference": -0.9, "mean_absolute_difference_as_percent_of_the_mean_size": 18.7, "mean_absolute_difference_in_changes_between_members_as_percent_of_their_mean_size": 35.3}}}]}